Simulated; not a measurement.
{"formula": "YAlSi", "space_group": "Cmcm", "property": "Seebeck coefficient against doping and temperature", "of": {"carriers": "electrons"}, "method": {"name": "Boltzmann equation at a constant relaxation time, on HSE06's bands with spin–orbit coupling, as our own script fitted them to its levels and r²SCAN's", "program": "The DFT code and BoltzTraP2 26.3.1", "known_error": "In our tests on five undoped semimetals at 300 K, it had the wrong sign in two, and missed the measured coefficients by 8 to 79 μV/K, while it gave another, Fe₂VAl, a false gap of about 1 eV. In later tests with the DFT code on ScAs and WSi₂, whose bands overlap by over 1 eV, it had the right signs, and missed their small coefficients by up to 7 μV/K. Our only test on a doped crystal whose bands overlap by over 0.1 eV in r²SCAN was Cu₃SbSe₄, which is really a semiconductor, and there it missed measured coefficients by up to 370 μV/K."}, "notes": ["Each mass is that of one parabolic band with as many electrons and the same conductivity or Seebeck coefficient. Those are of the electrons alone, and count the undoped crystal's own among them. The Seebeck mass is null where no such band was found.", "The values without an axis are for grains of all orientations side by side.", "While one sign of carrier conducts, the coefficient depends on how the relaxation time changes with energy, and not on its length. The second set of values has scattering in proportion to the density of states, which in doped crystals missed measurements by more, nearly always falling short, and sometimes had the wrong sign. Among undoped semimetals it had the measured sign in CoSi, NbP, NbAs, TaAs and ScAs, but on r²SCAN's bands not in Fe₂VAl.", "Doping only moves the Fermi level in the static crystal's bands, which is crude at 10²¹ per cm³. Phonon drag and polarons are left out, and whether the crystal can be so doped or so heated isn't calculated."], "caution": "Some of these results are doubtful; see the notes after them.", "structure": {"cell": {"a": 3.986, "b": 10.328, "c": 5.709}, "sites": [["Y", "4c", 0, 0.3052, 0.25], ["Al", "4a", 0, 0, 0], ["Si", "4c", 0, 0.5985, 0.25]], "relaxed_in": "r²SCAN", "starting_structure": "a measured one from the Crystallography Open Database"}, "values": {"seebeck_coefficient_microvolt_per_K": null}, "ground_state": {"method": "r²SCAN", "program": "dft", "energy_above_hull_meV_per_atom": 0, "magnetic_order": "none"}, "notes_on_the_results": {"notes": ["The interpolation misses further points by about 15 meV, which is more than our check allows. So the figures are only a guide, and aren't counted as this crystal's values.", "The bands are r²SCAN's, corrected by a fit to HSE06's own levels at 110 k-points. Near the edges the fit misses a point that is left out of it by about 20 meV, on average.", "The bands have an overlap of 1.97 eV, against an overlap of 1.69 eV in r²SCAN with spin–orbit coupling. A narrow gap or an overlap can change much with the method, and these results with it.", "Within 0.3 eV of their bottom, the conduction bands have minima at a point near k = (0.43, 0.03, 0.17) (4 valleys). Here k is in the reciprocal axes of the conventional cell. Valleys with a barrier of under 15 meV between them count as one.", "BoltzTraP2 interpolated the bands from 841 k-points that symmetry leaves distinct, and misses further points in and around the overlap by about 15 meV.", "If the real crystal has a gap, even HSE06 may leave it too narrow or closed, since the structure was relaxed without one, which can move the bonds that set it.", "The undoped crystal's own electrons and holes change the coefficient by 10 μV/K or more up to 10²¹ per cm³ at 300 K, up to 10²¹ at 600 K and up to 10²¹ at 900 K, and the second set's often at heavier doping and lower temperature too. Those values, of which some even have their sign reversed, hang on the overlap, and on giving electrons and holes the same relaxation time.", "The undoped values hang on the overlap, and the coefficient above all on the assumption that electrons and holes have the same relaxation time.", "No doping that was calculated gives the coefficient the carriers' own sign, so they have no power factor."]}, "run_times": {"this_property": ["r²SCAN+SOC single point with band energies, 9 runs (6 atoms, 480 k-points): from 8 s (bands at 22 k-points) to 23 s (bands at 264 k-points) on 16 vCPUs (AMD EPYC), summing to 2.0 min.", "Gaussian-process model of a hybrid's correction to the bands, 5 runs: 1 to 2 s each on 4 vCPUs, summing to 6 s.", "HSE06+SOC single point with band energies, 4 runs (6 atoms, 72 k-points, light settings): from 3.8 min (bands at 20 k-points) to 6.7 min (bands at 28 k-points) on 16 vCPUs (AMD EPYC), summing to 19 min.", "BoltzTraP2, band interpolation and Boltzmann transport (6 atoms, 11 bands, 841 irreducible k-points): 38 s on 4 vCPUs (AMD EPYC).", "BoltzTraP2, band interpolation and search for valleys (6 atoms, 11 bands, 841 irreducible k-points): 25 s on 4 vCPUs (AMD EPYC).", "Together these used 5.8 vCPU-hours."]}}